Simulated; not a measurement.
{"formula": "HfIn2", "space_group": "Pnma", "property": "plasma frequency and Fermi velocity", "method": {"name": "r²SCAN", "program": "The DFT code and BoltzTraP2 26.3.1", "known_error": "In our tests on 28 metals, its plasma frequencies missed the measured ones by 13% in the median and were mostly too high, most of all in the magnets Fe and FeSn, at 1.7 and 2.6 times the measured."}, "notes": ["BoltzTraP2 interpolated the bands from 360 irreducible k-points. The sums over the Fermi surface are at 300 K, without spin–orbit coupling. The plasma frequency is Drude's, unscreened. All electrons are taken to have one mean free path λ, which isn't calculated. Correlations that make electrons heavier are left out."], "values": {"plasma_frequency_eV": 4.19, "rms_fermi_velocity_1e5_m_per_s": 6.8, "resistivity_times_mean_free_path_1e-16_ohm_m2": 20.7, "lowest_plasma_frequency_eV": 3.83, "highest_plasma_frequency_eV": 4.63, "resistivity_times_mean_free_path_along_best_axis_1e-16_ohm_m2": 14.7, "resistivity_times_mean_free_path_along_worst_axis_1e-16_ohm_m2": 28.2}, "structure": {"cell": {"a": 6.216, "b": 4.231, "c": 9.99}, "sites": [["Hf", "4c", 0.1137, 0.25, 0.1001], ["In", "4c", 0.1224, 0.25, 0.4318], ["In", "4c", 0.1532, 0.25, 0.768]], "relaxed_in": "r²SCAN", "starting_structure": "a calculated one from the Alexandria database"}, "ground_state": {"method": "r²SCAN", "program": "dft", "energy_above_hull_meV_per_atom": 24, "magnetic_order": "none"}, "notes_on_the_results": {"notes": ["The plasma frequency is 4.63 eV along b, 4.06 along a and 3.83 along c, with a root mean square of 4.19. On their own k-mesh, these sums have 0.32 states per eV and atom at the Fermi level.", "The resistivity times λ is 14.7 × 10⁻¹⁶ Ω m² along b, 23.9 along a and 28.2 along c, with a harmonic mean of 20.7."]}, "run_times": {"this_property": ["r²SCAN single point with band energies, 5 runs (12 atoms, 168 k-points): from 16 s (bands at 150 k-points) to 30 s (bands at 320 k-points) on 16 vCPUs, summing to 1.9 min.", "BoltzTraP2, band interpolation and Boltzmann transport, 3 runs (12 atoms, 6 bands): from 7 s (64 irreducible k-points) to 7 s (360 irreducible k-points) on 4 vCPUs (AMD EPYC), summing to 21 s.", "Together these used 31 vCPU-minutes."]}}